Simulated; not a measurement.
{"formula": "CdZn4Se5", "space_group": "I-4m2", "property": "point defect", "of": {"defect": "N on Se's site", "site": ["Se", "4f", 0, 0.5, 0.6537]}, "method": {"name": "HSE06 supercell at one k-point, with the atoms held where r²SCAN left them after a search in PBEsol, and corrected for its size", "program": "VASP 6.6.1, with our DFT code for the band gap and the permittivities, and pydefect 0.10.1 for the correction", "known_error": "Only two deep acceptors' levels were checked, which were 0.06 and 0.13 eV deeper than measured."}, "notes": ["Charges from +1 to −1 were calculated, in a supercell of 90 atoms whose images lie 12.2 Å apart. There, at one mean-value k-point, away from Γ, VASP relaxed twelve defect structures with PBEsol, and then, with r²SCAN, the best at each charge that the defect held. A relaxation stops, often at its first step in the second functional, once it is predicted to gain under 4 meV more in the first or 8 meV in the second, and that gain is counted. One that runs out of steps may have up to 50 meV left. The size correction (after Kumagai and Oba) uses a static permittivity of 9.6 to 9.8 by axis. Of three sites it is on the one that is lowest at a charge of −1, by 0.02 and 0.17 eV in PBEsol. Its other charges were started only there, and on another site its levels may differ.", "Only the nearest neighbours are listed, so longer bonds may be left out.", "A shallow level's depth isn't the hybrid's own, since the model takes its mass and permittivity from the study in r²SCAN.", "The remaining notes are on the crystal's structure and ground state.", "The gap in r²SCAN is typically 20 to 30% too narrow, by our tests."], "caution": "Some of these results are doubtful; see the notes after them.", "values": {"host_band_gap_eV": 2.11, "stable_charges": [0, -1], "transition_levels": [{"charges": "0/-1", "above_valence_band_eV": 0.08, "below_conduction_band_eV": 2.03, "kind": "shallow acceptor"}]}, "structure": {"cell": {"a": 4.057, "c": 28.986}, "sites": [["Cd", "2a", 0, 0, 0], ["Zn", "4e", 0, 0, 0.2019], ["Zn", "4e", 0, 0, 0.3944], ["Se", "2c", 0, 0.5, 0.25], ["Se", "4f", 0, 0.5, 0.0578], ["Se", "4f", 0, 0.5, 0.6537]], "relaxed_in": "r²SCAN", "starting_structure": "a calculated one from the Materials Project"}, "ground_state": {"method": "r²SCAN", "program": "our DFT code", "energy_above_hull_meV_per_atom": 9, "magnetic_order": "none"}, "notes_on_the_results": {"notes": ["VASP then ran HSE06 on four of the defect's structures and on the perfect cell, with the atoms held. Those are the states that were stable in r²SCAN or might become so, and the hybrid hasn't tested any other charge. The valence-band top is the perfect cell's highest level, moved by r²SCAN's step from its k-point to the true top, and the gap of 2.1 eV is HSE06's by our DFT code.", "As the Fermi level rises through the gap, the defect's charge goes from 0 to −1. (0/−1) is shallow: no deeper state of its hole was found, and a hydrogen-like model with a calculated band mass of 0.55 free-electron masses binds it by roughly 0.079 eV. No positive state was found to be stable in the gap (though the crossing (+1/−1) lies only 0.05 eV inside the valence band).", "Counting from the valence-band top, the study from r²SCAN's energies, in the same gap, has (0/−1) shallow, about 0.079 eV from the valence-band top by a hydrogen-like model.", "At a charge of −1, it has 4 Zn at 1.97 Å, where Se had 4 Zn at 2.46 Å.", "These further numbers aren't settled. Another state at a charge of 0 isn't counted, since some of the charge is in a band. If it is counted, then by HSE06's own states, at +1, 0 and −1, (0/−1) lies 0.12 eV above the valence-band top. The energy of so spread a hole depends on the cell. At its one k-point, the perfect crystal's highest filled level lies 0.09 eV below the valence-band top, and the hole gains up to 0.06 eV by exchange with itself.", "The remaining notes are on the crystal's structure and ground state.", "Learned potentials relaxed some other structures of this formula and put them higher, and DFT didn't calculate them, so one may still be lower."]}, "run_times": {"this_property": ["Our DFT code, r²SCAN single point (10 atoms, 49 k-points): 10 s on 4 vCPUs (AMD EPYC).", "Our DFT code, HSE06 single point with band energies (10 atoms, 49 k-points, bands at 1 k-point): 58 s on 16 vCPUs (AMD EPYC).", "Our DFT code, r²SCAN single point with band energies (10 atoms, 81 k-points, bands at 4 k-points): 14 s on 4 vCPUs (AMD EPYC).", "Our DFT code, r²SCAN DFPT Γ-point phonons, permittivity and Born charges with their ground state (10 atoms, 81 k-points, 200-point k-mesh for the density and further k-points of its own for the field's response): 99 s on 16 vCPUs (AMD EPYC).", "pydefect, finite-size charge corrections, 14 runs: 2 to 3 s each on 4 vCPUs, summing to 36 s.", "Its runs, timed or not, include those on the perfect crystal, and the semilocal search for the defect's structures."]}}